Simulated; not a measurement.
{"formula": "MnCr2S4", "space_group": "Fd-3m", "property": "relaxed structure and ground state", "method": {"name": "SCAN", "program": "VASP 6.6.1", "in_general": "The crystal is relaxed with density functional theory in VASP, a plane-wave PAW code, using SCAN, a meta-GGA functional, with spin. DFT starts from a learned potential's guess (PET-MAD or PET-OMat) where that lies near the starting structure, and from the starting structure too where the guess goes far. A few collinear magnetic orders are tried wherever a moment survives, and the relaxation keeps the starting symmetry unless such an order lowers it. All this is at 0 K, for perfectly ordered crystals, without zero-point energy, spin–orbit coupling, a Hubbard U or long-range dispersion forces. VASP gives the energies, forces and stresses, and our own optimiser moves the atoms and the cell, with the stress corrected for the finite cutoff."}, "values": {"volume_Å3_per_atom": 18.24, "density_g_per_cm3": 3.74, "formation_energy_eV_per_atom": -1.115, "band_gap_eV": 1.01, "least_direct_gap_eV": 1.01, "magnetic_order": "ferrimagnetic", "net_spin_moment_μB_per_formula_unit": 1.0, "largest_atomic_spin_moment_μB": 4.1}, "structure": {"origin_choice": 2, "cell": {"a": 10.07}, "sites": [["Mn", "8a", 0.125, 0.125, 0.125], ["Cr", "16d", 0.5, 0.5, 0.5], ["S", "32e", 0.2612, 0.2612, 0.2612]], "relaxed_in": "SCAN", "starting_structure": "a measured one from the Crystallography Open Database", "before_relaxation": {"space_group": "Fd-3m", "origin_choice": 2, "cell": {"a": 10.11}, "sites": [["Mn", "8a", 0.125, 0.125, 0.125], ["Cr", "16d", 0.5, 0.5, 0.5], ["S", "32e", 0.2613, 0.2613, 0.2613]]}}, "measured": ["Measured at an unlisted temperature: a = 10.110 Å (Raccah et al., Journal of Applied Physics, 1966; COD 9012044). The relaxed volume is 1.2% smaller. In the measured cell, the relaxed fractional coordinates put every atom within 0.01 Å of its measured place."], "notes_on_the_results": {"notes": ["Relaxed MnCr₂S₄: space group Fd-3m, 14 atoms in the primitive cell, 18.24 Å³ per atom, 3.74 g/cm³", "Neighbours: Mn has 4 S at 2.38 Å [MnS₄ tetrahedron]. Cr has 6 S at 2.41 Å [CrS₆ octahedron, angles 85 to 95°]. S has 1 Mn at 2.38 Å and 3 Cr at 2.41 Å. The shortest Cr–Cr distance is 3.56 Å.", "Formation energy: −1.115 eV per atom, from antiferromagnetic δ-Mn (space group Im-3m, not its usual form), antiferromagnetic bcc Cr (space group Im-3m) and orthorhombic S₈ (space group Fddd).", "Magnetism: ferrimagnetic, with a net moment of 1.00 μB per formula unit (μ₀M = 0.091 T). Spins are parallel out to 3.56 Å, and opposed in all of the Cr–Mn pairs at 4.17 Å and in none of the Mn–Mn pairs at 4.36 Å. The moments within atomic spheres, whose radii are about 0.4 of each atom's shortest bond and so grow with it, are Mn −4.10, Cr 2.61, S −0.05 μB.", "This is the lowest state found from eight collinear starts. On the structure relaxed from parallel spins, rougher runs with fewer k-points give the states these energies in meV per Mn or Cr atom, by the share of pairs that are opposed: this order (none of Cr–Cr at 3.58 Å and all of Cr–Mn at 4.19 Å), −14.3; none of Cr–Cr at 3.58 Å and half of Cr–Mn at 4.19 Å, −12.4; parallel, 0. With each relaxed and with the full k-points, this state lies 17.3 meV per Mn or Cr atom below parallel spins. In the rougher runs, another order has nearly this one's energy, and a gap in SCAN that is about 0.5 eV wider. The list leaves out further states, from +0.8 up.", "Band gap (SCAN): 1.01 eV, direct, at Γ. Both edges belong to the minority spin."]}, "run_times": {"this_calculation": ["VASP, SCAN single point, 9 runs (14 atoms, spin-polarised, light settings): from 4.8 min to 6.7 min (both of those: 16 k-points) on 4 vCPUs (AMD EPYC), summing to 50 min.", "VASP, SCAN single point, 2 runs (14 atoms, 5×5×5 k-mesh, spin-polarised): 6.8 to 12 min each on 16 vCPUs.", "The learned potential PET-OMat, finite-difference Hessian to precondition DFT's relaxation, 2 runs (14 atoms): 9 to 13 s each on 4 vCPUs (AMD EPYC).", "VASP, SCAN relaxation, 2 runs (14 atoms, spin-polarised): 13 min (4×4×4 k-mesh, 3 steps) and 35 min (3×3×3 k-mesh, 4 steps) on 16 vCPUs.", "VASP, SCAN single point with band energies (14 atoms, 5×5×5 k-mesh, bands at 23 k-points, spin-polarised): 17 min on 16 vCPUs (AMD EPYC).", "Together these used 26 vCPU-hours."]}}